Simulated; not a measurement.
{"formula": "CsTlSn2Cl6", "space_group": "C2/c", "property": "Bader charges", "method": {"name": "r²SCAN+rVV10, with Bader's analysis of the density", "program": "our DFT code", "known_error": "In our tests on over 100 crystals, our DFT code's and VASP's mean charges of an element differed by 0.01 e in the median, and by about 0.3 e at most, in perchlorates, where our DFT code's match a calculation with all the electrons."}, "notes": ["A Bader charge is not an oxidation state: in a salt it's usually smaller, and in an alloy it also counts how the atoms share the space.", "Our own script averages the atoms' charges, and gives any maximum of the density on a bond between two like atoms of a non-metal or metalloid to those atoms.", "The values leave out spin–orbit coupling.", "The remaining notes are on the crystal's structure and ground state.", "Without spin–orbit coupling, the gap in r²SCAN+rVV10 of a halide of Tl or Pb is typically about 10% too narrow.", "With spin–orbit coupling a gap in r²SCAN+rVV10 is usually too narrow, so it needn't be nearer the real one than the gap without."], "values": {"mean_charges_e": {"Cs": 0.88, "Tl": 0.74, "Sn": 1.27, "Cl": -0.69}, "mean_basin_volumes_Å3": {"Cs": 37.0, "Tl": 33.4, "Sn": 25.7, "Cl": 32.2}}, "structure": {"cell": {"a": 15.624, "b": 9.675, "c": 11.412, "beta": 130.97}, "sites": [["Cs", "4e", 0, 0.1401, 0.25], ["Tl", "4e", 0, 0.677, 0.25], ["Sn", "8f", 0.1968, 0.4532, 0.6991], ["Cl", "8f", 0.0855, 0.323, 0.0858], ["Cl", "8f", 0.1238, 0.0879, 0.661], ["Cl", "8f", 0.1833, 0.4293, 0.4649]], "relaxed_in": "r²SCAN+rVV10", "starting_structure": "a calculated one from the Alexandria database"}, "ground_state": {"method": "r²SCAN+rVV10", "program": "our DFT code", "energy_above_hull_meV_per_atom": 36, "magnetic_order": "none"}, "notes_on_the_results": {"notes": ["The basins leave out 3% of the cell, where the density is under 0.001 electrons per bohr³."]}, "run_times": {"this_property": ["Our DFT code, r²SCAN+rVV10 single point with Bader charges (20 atoms, 4×4×4 k-mesh): 22 s on 16 vCPUs (Intel Xeon)."]}}